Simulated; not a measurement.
{"material": "amorphous SiO₂/largely crystalline HfO₂ with an oxide layer of 75% Nb and 25% La", "family": "dipole layers between amorphous silica and largely crystalline hafnia", "design": {"dopant": "Nb", "codopant": "La", "share": 25}, "added_cations_1e14_per_cm2": {"La": 1.81, "Nb": 5.44}, "method": "Learned potentials made this structure. NEP89 quenched the two films, and PET-MAD relaxed them, and then, with every mass set to 25 u, melted the middle of the stack at 5000 K, held it at 3200 K for 4.5 ps, cooled it to 1400 K in 9 ps and then to 100 K, and relaxed it. r²SCAN at 500 eV (PAW, Γ point, dipole correction) then relaxed it for up to 12 steps, towards 0.12 eV/Å. Atoms tagged 0 stayed where the potentials put them, and those tagged 2 moved as one body. The undoped stacks' and crystalline oxides' values were calculated beforehand in the DFT code, with the same PAW files. A threshold shift is the vacuum step of a blank, which is the same stack with a layer of HfO₂, less this stack's.", "check_against_measurements": "This method missed its check: for six elements, differences between mean shifts were 0.32 V off, where 0.25 was allowed and predicting no change gives 0.44. That supports a large change's direction, and not its size. The other quantities are unchecked. No measured shift was compared for Nb.", "limits": "There is no silicon channel, gate metal or fixed charge, and the layer was put at the interface by hand. The potentials have no explicit long-range electrostatics. PET-MAD's energies favour large dipoles more than r²SCAN's do, so it probably exaggerates differences between layers. The slab's free faces can set its gap. The melt's height is fixed by an assumed volume for each oxide, which the added thickness mostly repeats.", "note": "This is one small glass. Its step scatters from glass to glass by 0.6 to 1.2 V, depending on the layer, so only the mean of many is a prediction. A state's shares are as the DFT code divides it among the atoms, and another division would give other shares.", "zero_of_the_shifts": "The blank only adds HfO₂ to HfO₂, which should shift nothing, yet its vacuum step lies 0.26 ± 0.05 V from that of the stack with no layer, for an unknown cause. So the zero of these shifts is unsure by about that much, and those from the blank were mostly more negative than the measured ones. This layer's mean shift is negative from the blank and positive from the stack with no layer, so the calculation doesn't show which way it moves a threshold.", "threshold_shift_of_all_cells_V": {"mean": -0.256, "standard_error": 0.071, "cells": 127, "mean_from_the_stack_with_no_layer": 0.009}, "r2SCAN": {"vacuum_step_hafnia_less_silica_eV": -0.436, "slab_gap_eV": 3.451, "highest_filled_state_shares": {"Si": 0.0, "O": 0.95, "Hf": 0.04, "Nb": 0.0, "La": 0.0}, "lowest_empty_state_shares": {"Si": 0.01, "O": 0.3, "Hf": 0.02, "Nb": 0.66, "La": 0.01}, "threshold_shift_V": -1.165, "largest_force_left_eV_per_angstrom": 0.101, "dopants": {"La": {"effective_coordination_number": 5.91, "oxygen_bond_angstrom": 2.44, "share_of_its_oxygens_on_Si": 0.15, "share_of_its_oxygens_on_Hf": 0.69}, "Nb": {"effective_coordination_number": 4.78, "oxygen_bond_angstrom": 1.929, "share_of_its_oxygens_on_Si": 0.21, "share_of_its_oxygens_on_Hf": 0.54}}, "Si_O_Si_bridges": 45, "oxygens_on_one_Si": 6, "O_O_bonds": 0}, "structure_from_the_learned_potentials": {"cell_angstrom": [10.5, 10.5, 30.0], "elements": "Si Si Si Si O Si O O O O O O O O Si O Si O O O O Si Si O Si O Si Si O Si O Si O O Si O O Si Si O Si O O O Si O Si O O O O O O O O Si O O O Si O O O O O O Si O O O Si O O O O Hf Hf Hf O O Hf O Hf O Hf O O Hf O O Hf Hf O O Hf Hf O O Hf Hf O O O O Hf O O Hf O Hf O O Hf O O O O O O O Hf O O O O Hf Hf O O O O O Hf Hf O O O O O O O O Hf Hf O O O O Nb O O O La O La O Nb Nb Nb O Nb O O O O O O Nb O O", "tags": "10110101010010101001100110010000001010010001110011011111001011010101111012222222211112211112212111111122111221212121221211121121221112221212222211111111111111111111111111", "positions_angstrom": [[7.916, 7.983, 13.132], [0.029, 0.477, 6.391], [5.49, 1.289, 10.995], [1.855, 0.431, 9.987], [0.359, 4.674, 5.752], [8.768, 2.873, 11.688], [9.82, 3.483, 7.774], [9.155, 1.276, 11.737], [0.684, 6.24, 7.961], [8.228, 9.139, 12.05], [0.181, 1.954, 5.739], [3.672, 9.9, 8.043], [10.402, 7.18, 10.505], [10.15, 7.222, 5.762], [4.829, 3.791, 9.634], [7.643, 7.976, 5.84], [10.402, 5.98, 9.364], [6.54, 6.491, 7.639], [8.519, 3.264, 5.471], [5.289, 0.114, 9.901], [6.961, 1.252, 14.598], [5.299, 6.483, 8.65], [2.772, 0.63, 7.441], [6.737, 0.728, 11.802], [2.946, 2.558, 11.561], [7.267, 3.893, 7.693], [9.726, 9.904, 8.912], [0.884, 4.448, 11.752], [4.418, 3.445, 8.142], [9.18, 8.419, 6.267], [9.658, 9.838, 5.591], [4.358, 3.107, 6.572], [4.987, 6.878, 5.56], [2.139, 1.494, 8.67], [0.106, 7.173, 12.146], [1.559, 10.446, 6.599], [6.523, 7.143, 12.959], [0.732, 6.16, 6.331], [6.57, 6.749, 6.05], [4.992, 7.969, 9.391], [3.713, 6.039, 6.223], [9.44, 8.628, 7.886], [3.912, 6.239, 7.826], [5.834, 2.672, 10.223], [4.277, 9.438, 9.459], [6.067, 7.126, 15.506], [8.556, 4.02, 8.648], [9.779, 0.637, 7.835], [4.233, 1.663, 11.991], [9.186, 6.992, 12.91], [2.232, 6.563, 5.83], [10.1, 3.63, 12.167], [5.445, 5.295, 9.745], [8.198, 1.93, 16.627], [8.456, 3.278, 10.116], [8.145, 0.068, 11.347], [7.074, 5.351, 5.4], [8.817, 5.601, 8.971], [7.732, 3.267, 12.895], [9.993, 3.36, 6.162], [0.739, 4.775, 10.156], [2.966, 9.775, 10.397], [3.708, 4.437, 5.874], [0.552, 9.994, 9.804], [3.584, 1.677, 6.483], [2.139, 3.623, 12.516], [7.146, 3.866, 6.068], [3.45, 3.627, 10.458], [4.62, 5.443, 14.447], [8.406, 10.174, 9.799], [5.339, 6.866, 14.067], [5.812, 2.971, 5.838], [0.597, 8.028, 20.488], [0.716, 6.636, 24.547], [7.719, 6.636, 24.54], [4.219, 0.017, 23.07], [5.968, 2.682, 24.17], [7.718, 0.019, 23.071], [5.968, 4.152, 22.777], [9.471, 6.681, 22.584], [9.468, 2.681, 24.177], [5.913, 0.418, 19.018], [4.244, 9.639, 19.239], [7.622, 5.614, 20.927], [0.8, 9.594, 19.119], [5.97, 6.68, 22.584], [9.469, 4.153, 22.786], [2.457, 7.051, 20.509], [4.198, 8.1, 20.717], [2.481, 3.124, 18.905], [7.51, 9.669, 19.139], [7.719, 5.267, 23.067], [7.714, 3.829, 24.597], [6.929, 4.303, 15.894], [0.719, 5.269, 23.073], [0.8, 4.325, 19.14], [2.665, 10.261, 14.305], [0.259, 7.876, 17.831], [4.167, 4.198, 19.185], [2.435, 1.759, 20.53], [4.176, 2.857, 20.781], [4.275, 0.313, 20.953], [2.465, 1.433, 22.587], [2.467, 9.405, 22.786], [9.509, 1.539, 20.478], [2.475, 0.294, 19.204], [7.887, 2.694, 20.281], [0.716, 0.019, 23.073], [5.97, 1.429, 22.587], [5.981, 6.898, 20.365], [2.465, 6.684, 22.589], [9.557, 5.422, 18.951], [4.218, 5.268, 23.068], [0.629, 2.823, 20.635], [4.22, 6.634, 24.543], [4.302, 5.553, 20.793], [9.468, 9.404, 22.781], [4.219, 3.827, 24.595], [0.71, 0.254, 20.952], [5.969, 9.402, 22.78], [5.976, 1.782, 20.482], [2.556, 8.334, 18.761], [7.669, 0.267, 20.957], [0.718, 1.387, 24.548], [4.09, 7.872, 13.663], [9.439, 6.667, 20.496], [2.468, 2.681, 24.173], [7.978, 8.007, 20.193], [7.717, 9.078, 24.598], [0.715, 9.079, 24.598], [9.436, 0.023, 19.077], [10.081, 2.81, 18.308], [10.291, 1.887, 16.522], [2.467, 7.932, 24.174], [4.219, 9.076, 24.597], [0.719, 3.829, 24.6], [0.785, 5.493, 20.933], [7.719, 1.386, 24.547], [2.409, 5.791, 18.931], [4.218, 1.385, 24.542], [2.468, 4.154, 22.784], [9.468, 1.432, 22.59], [5.969, 7.93, 24.17], [9.467, 7.93, 24.17], [3.796, 6.919, 16.904], [3.971, 10.481, 17.1], [7.896, 8.779, 14.524], [1.765, 1.523, 11.167], [2.344, 8.372, 14.185], [2.007, 8.789, 16.079], [7.681, 9.689, 17.137], [0.857, 0.238, 17.279], [7.815, 3.923, 18.289], [9.737, 0.337, 15.226], [2.441, 4.354, 15.149], [0.996, 5.856, 12.52], [2.461, 0.257, 16.187], [7.984, 10.414, 15.498], [1.744, 6.994, 17.214], [4.108, 4.289, 16.893], [5.208, 5.822, 16.645], [1.857, 6.705, 15.086], [5.823, 5.711, 18.519], [5.762, 3.081, 18.878], [1.008, 8.369, 12.783], [5.873, 8.376, 18.925], [1.807, 2.104, 15.804], [7.809, 3.016, 14.875], [1.134, 5.156, 16.991], [9.652, 3.296, 15.092]]}, "structure_after_r2SCAN": {"cell_angstrom": [10.5, 10.5, 30.0], "elements": "Si Si Si Si O Si O O O O O O O O Si O Si O O O O Si Si O Si O Si Si O Si O Si O O Si O O Si Si O Si O O O Si O Si O O O O O O O O Si O O O Si O O O O O O Si O O O Si O O O O Hf Hf Hf O O Hf O Hf O Hf O O Hf O O Hf Hf O O Hf Hf O O Hf Hf O O O O Hf O O Hf O Hf O O Hf O O O O O O O Hf O O O O Hf Hf O O O O O Hf Hf O O O O O O O O Hf Hf O O O O Nb O O O La O La O Nb Nb Nb O Nb O O O O O O Nb O O", "tags": "10110101010010101001100110010000001010010001110011011111001011010101111012222222211112211112212111111122111221212121221211121121221112221212222211111111111111111111111111", "positions_angstrom": [[7.946, 8.097, 13.044], [0.029, 0.477, 6.391], [5.5, 1.284, 11.004], [1.851, 0.436, 9.996], [0.359, 4.674, 5.752], [8.791, 2.899, 11.66], [9.82, 3.483, 7.774], [9.145, 1.298, 11.712], [0.684, 6.24, 7.961], [8.343, 9.119, 11.866], [0.181, 1.954, 5.739], [3.672, 9.9, 8.043], [10.369, 7.186, 10.496], [10.15, 7.222, 5.762], [4.852, 3.781, 9.63], [7.643, 7.976, 5.84], [10.398, 5.988, 9.364], [6.54, 6.491, 7.639], [8.519, 3.264, 5.471], [5.264, 0.12, 9.906], [6.86, 1.542, 14.545], [5.299, 6.483, 8.65], [2.772, 0.63, 7.441], [6.738, 0.677, 11.797], [2.96, 2.57, 11.56], [7.267, 3.893, 7.693], [9.726, 9.904, 8.912], [0.904, 4.476, 11.736], [4.418, 3.445, 8.142], [9.18, 8.419, 6.267], [9.658, 9.838, 5.591], [4.358, 3.107, 6.572], [4.987, 6.878, 5.56], [2.139, 1.494, 8.67], [0.102, 7.219, 12.134], [1.559, 10.446, 6.599], [6.559, 7.265, 12.807], [0.732, 6.16, 6.331], [6.57, 6.749, 6.05], [4.984, 7.968, 9.387], [3.713, 6.039, 6.223], [9.44, 8.628, 7.886], [3.912, 6.239, 7.826], [5.856, 2.658, 10.215], [4.267, 9.436, 9.465], [6.046, 7.432, 15.322], [8.556, 4.02, 8.648], [9.779, 0.637, 7.835], [4.249, 1.679, 11.993], [9.217, 7.08, 12.971], [2.232, 6.563, 5.83], [10.158, 3.598, 12.114], [5.458, 5.288, 9.733], [8.201, 2.197, 16.499], [8.465, 3.274, 10.091], [8.16, 0.09, 11.285], [7.074, 5.351, 5.4], [8.817, 5.601, 8.971], [7.744, 3.385, 12.8], [9.993, 3.36, 6.162], [0.766, 4.807, 10.142], [2.95, 9.766, 10.394], [3.708, 4.437, 5.874], [0.538, 10.008, 9.815], [3.584, 1.677, 6.483], [2.174, 3.669, 12.492], [7.146, 3.866, 6.068], [3.472, 3.62, 10.446], [4.639, 5.678, 14.309], [8.376, 10.261, 9.717], [5.341, 7.086, 13.894], [5.812, 2.971, 5.838], [0.638, 8.35, 20.32], [0.757, 6.955, 24.376], [7.761, 6.954, 24.369], [4.26, 0.336, 22.899], [6.01, 3.0, 23.999], [7.76, 0.338, 22.9], [6.01, 4.471, 22.606], [9.512, 6.999, 22.414], [9.509, 3.0, 24.006], [5.948, 0.726, 18.835], [4.28, 9.945, 19.069], [7.665, 5.933, 20.746], [0.837, 9.912, 18.963], [6.011, 6.998, 22.413], [9.51, 4.471, 22.615], [2.496, 7.364, 20.345], [4.224, 8.423, 20.548], [2.529, 3.44, 18.754], [7.553, 9.984, 18.974], [7.76, 5.585, 22.896], [7.756, 4.148, 24.426], [6.952, 4.615, 15.768], [0.76, 5.587, 22.902], [0.846, 4.634, 18.967], [2.683, 10.492, 14.105], [0.293, 8.137, 17.687], [4.217, 4.506, 19.038], [2.481, 2.07, 20.36], [4.22, 3.17, 20.622], [4.309, 0.631, 20.774], [2.506, 1.751, 22.416], [2.509, 9.724, 22.615], [9.558, 1.857, 20.316], [2.506, 0.612, 19.019], [7.934, 3.0, 20.124], [0.758, 0.338, 22.902], [6.012, 1.748, 22.416], [6.026, 7.214, 20.211], [2.506, 7.002, 22.418], [9.608, 5.731, 18.794], [4.26, 5.586, 22.898], [0.666, 3.134, 20.466], [4.262, 6.952, 24.372], [4.352, 5.877, 20.63], [9.509, 9.722, 22.61], [4.261, 4.145, 24.424], [0.752, 0.567, 20.777], [6.011, 9.72, 22.609], [6.016, 2.085, 20.31], [2.585, 8.645, 18.583], [7.706, 0.574, 20.78], [0.759, 1.705, 24.377], [4.121, 8.1, 13.443], [9.49, 6.986, 20.331], [2.51, 3.0, 24.002], [8.044, 8.322, 20.0], [7.758, 9.396, 24.427], [0.757, 9.398, 24.427], [9.484, 0.354, 18.892], [10.13, 3.118, 18.121], [10.292, 2.129, 16.376], [2.508, 8.25, 24.003], [4.26, 9.395, 24.426], [0.76, 4.148, 24.429], [0.835, 5.812, 20.76], [7.76, 1.705, 24.376], [2.457, 6.103, 18.769], [4.259, 1.703, 24.371], [2.51, 4.472, 22.613], [9.509, 1.751, 22.42], [6.01, 8.248, 23.999], [9.509, 8.249, 24.0], [3.846, 7.242, 16.763], [3.985, 10.743, 16.902], [7.842, 9.057, 14.326], [1.781, 1.531, 11.172], [2.38, 8.596, 14.009], [2.015, 9.054, 15.886], [7.741, 9.938, 16.976], [0.881, 0.482, 17.073], [7.87, 4.264, 18.165], [9.677, 0.628, 15.028], [2.465, 4.613, 15.061], [0.967, 5.879, 12.518], [2.483, 0.517, 15.982], [7.938, 10.677, 15.33], [1.786, 7.303, 17.06], [4.145, 4.601, 16.768], [5.246, 6.128, 16.5], [1.931, 6.957, 14.92], [5.871, 6.031, 18.362], [5.812, 3.393, 18.728], [1.018, 8.457, 12.641], [5.917, 8.691, 18.78], [1.8, 2.36, 15.62], [7.803, 3.274, 14.802], [1.166, 5.452, 16.849], [9.648, 3.573, 14.989]]}, "run_times": ["melt and quench of 2 cells with the learned potential PET-MAD, 64 runs (170 atoms): 2,543 to 5,488 s each on 4 vCPUs (AMD EPYC, Intel Xeon).", "r²SCAN relaxation, 128 runs (170 atoms): 110 to 845 s each on 16 vCPUs (AMD EPYC, Intel Xeon).", "HSE06 single point, 4 runs (170 atoms): 463 to 545 s each on 16 vCPUs (AMD EPYC)."]}